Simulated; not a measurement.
{"formula": "Mn3N2", "space_group": "I4/mmm", "property": "orbital make-up of the electronic states", "method": {"name": "r²SCAN, with Löwdin's projections of the states", "program": "our DFT code", "known_error": "In our tests on 61 crystals, our DFT code and VASP agreed within 0.05 eV on a centre and 1 point on a share nine times in ten, but another choice of orbitals often changes a share by 10 to 60% of itself, and typically moves a centre by 0.1 eV, or by 0.3 for an early metal's d and 0.7 for a metal's p."}, "notes": ["Our DFT code projects the states on free atoms' orbitals, made orthogonal by Löwdin's method, and our own script averages over energy, so counts and shares are approximate.", "A shell's centre is the mean energy of the middle 80% of its filled states, over all its element's atoms, and its marks are the means around their 10% and 90% points. Its count includes its share of the bonds, so a formally empty shell has one too.", "What a shell has below the lowest energy that is counted, as in the 2s bands of N, O and F, is left out, so its count can be short.", "Energies are from the Fermi level, and states are counted down to −12 eV. A shell may have gaps between its marks, so its centre is a mean and needn't be a level. Weight in a distant band can pull a mark far out, and the centre too.", "Densities of states are of both spins, and are converged to about 5%, except beside narrow peaks and in dips. Those at the Fermi level are averaged over about 0.1 eV, so beside a steep edge they take in its tail.", "The rest of the states lies in shells that aren't named, such as most elements' outer s, or in no orbital, as between the atoms. Most metals' empty p shells aren't projected on, so their neighbours' counts and shares take in part of that weight.", "The remaining notes are on the crystal's structure and ground state.", "r²SCAN can give a metal moments that are too large, or that the real one lacks, and can choose the wrong order.", "r²SCAN's large moments on Mn made several metals' volumes over 5% too large in our tests."], "values": {"filled_shells": {"Mn 3d": {"electrons_per_atom": 5.4, "centre_eV": -3.51, "lower_mark_eV": -6.2, "upper_mark_eV": -1.4}, "N 2p": {"electrons_per_atom": 4.4, "centre_eV": -5.34, "lower_mark_eV": -7.4, "upper_mark_eV": -2.1}}, "states_at_the_fermi_level_per_eV_per_atom": 0.28, "mean_states_per_eV_per_atom_in_ranges_from_the_fermi_level": {"−1.5 to 0 eV": 0.31, "−0.3 to 0 eV": 0.27, "0 to 0.3 eV": 0.31, "0 to 1.5 eV": 0.46}, "shares_at_the_fermi_level_percent": {"Mn 3d": 71, "N 2p": 16, "the rest": 13}, "states_at_the_fermi_level_per_eV_per_atom_of_its_element": {"Mn 3d": 0.33, "N 2p": 0.11}}, "structure": {"cell": {"a": 2.961, "c": 12.063}, "sites": [["Mn", "2a", 0, 0, 0], ["Mn", "4e", 0, 0, 0.3336], ["N", "4e", 0, 0, 0.1603]], "relaxed_in": "r²SCAN", "starting_structure": "a calculated one from the Materials Project"}, "ground_state": {"method": "r²SCAN", "program": "our DFT code", "energy_above_hull_meV_per_atom": 0, "magnetic_order": "antiferromagnetic"}, "notes_on_the_results": {"notes": ["Within 1.5 eV of the Fermi level the density of states, per eV and atom and averaged over about 0.1 eV, is highest (0.87) at the upper end of that range. Within 1.5 eV of the Fermi level it is lowest (0.25) at −0.95 eV."]}, "run_times": {"this_property": ["Our DFT code, r²SCAN single point with density of states (10 atoms, 432 k-points, 2,904-point k-mesh for the density of states, spin-polarised): 22 s on 16 vCPUs (Intel Xeon)."]}}